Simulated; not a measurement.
{"formula": "MoSe2", "space_group": "R3m", "property": "orbital make-up of the electronic states", "method": {"name": "r²SCAN+rVV10, with Löwdin's projections of the states", "program": "our DFT code", "known_error": "In our tests on 61 crystals, our DFT code and VASP agreed within 0.05 eV on a centre and 1 point on a share nine times in ten, but another choice of orbitals often changes a share by 10 to 60% of itself, and typically moves a centre by 0.1 eV, or by 0.3 for an early metal's d and 0.7 for a metal's p."}, "notes": ["Our DFT code projects the states on free atoms' orbitals, made orthogonal by Löwdin's method, and our own script averages over energy, so counts and shares are approximate.", "A shell's centre is the mean energy of the middle 80% of its filled states, over all its element's atoms, and its marks are the means around their 10% and 90% points. Its count includes its share of the bonds, so a formally empty shell has one too.", "Energies are from the valence-band top, and states are counted down to −17 eV. A shell may have gaps between its marks, so its centre is a mean and needn't be a level. Weight in a distant band can pull a mark far out, and the centre too.", "The shares of the highest filled and the lowest empty state are means over any states that are degenerate with them. Those within 0.3 eV can differ, since a flatter band nearby can outweigh that state.", "The rest of the states lies in shells that aren't named, such as most elements' outer s, or in no orbital, as between the atoms. Most metals' empty p shells aren't projected on, so their neighbours' counts and shares take in part of that weight.", "These states are calculated without spin–orbit coupling, which would split Se 4p."], "caution": "The crystal's structure or ground state is in some doubt; see the notes after the results.", "values": {"filled_shells": {"Mo 4d": {"electrons_per_atom": 5.2, "centre_eV": -3.02, "lower_mark_eV": null, "upper_mark_eV": -0.9}, "Se 4p": {"electrons_per_atom": 4.2, "centre_eV": -3.55, "lower_mark_eV": -5.7, "upper_mark_eV": -1.4}}, "shares_within_0.3_eV_of_the_valence_band_top_percent": {"Mo 4d": 61, "Se 4p": 33, "the rest": 7}, "shares_within_0.3_eV_of_the_conduction_band_bottom_percent": {"Mo 4d": 67, "Se 4p": 27, "the rest": 6}, "shares_of_the_highest_filled_state_percent": {"Mo 4d": 63, "Se 4p": 30, "the rest": 7}, "shares_of_the_lowest_empty_state_percent": {"Mo 4d": 58, "Se 4p": 35, "the rest": 6}}, "structure": {"cell": {"a": 3.308, "c": 19.604}, "sites": [["Mo", "3a", 0, 0, 0], ["Se", "3a", 0, 0, 0.2489], ["Se", "3a", 0, 0, 0.4178]], "relaxed_in": "r²SCAN+rVV10", "starting_structure": "a calculated one from the Open Quantum Materials Database"}, "ground_state": {"method": "r²SCAN+rVV10", "program": "our DFT code", "energy_above_hull_meV_per_atom": 0, "magnetic_order": "none"}, "notes_on_the_results": {"notes": ["Part of Mo 4d lies far down, among the s bands, which pull its lower mark down to −7.6 eV, so that isn't given as a value.", "The remaining notes are on the crystal's structure and ground state.", "At its size, the gap in r²SCAN+rVV10 is typically 20 to 40% too narrow, by our tests, and can be under half the real one."]}, "run_times": {"this_property": ["Our DFT code, r²SCAN+rVV10 single point with density of states (3 atoms, 9×9×9 k-mesh, 20×20×20 k-mesh for the density of states): 11 s on 16 vCPUs (AMD EPYC)."]}}